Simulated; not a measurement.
{"what": "The passage of one Pt atom through monolayer h-BN with a six-atom hole (one ring).", "series": ["Metals through monolayer h-BN with a six-atom hole (one ring) (the metal changes)", "Pt through openings in monolayer h-BN (the opening changes)", "Pt through sheets with a six-atom hole (one ring) (the sheet changes)"], "method": "Plane-wave PAW DFT in our DFT code, with a smooth cutoff about 570 eV, Gaussian smearing of 0.01 eV, a dipole correction and a search for lower electronic states at each minimum and top. Structures, and every value that names no other method, are from r²SCAN+rVV10 on Γ alone, at its own lattice constant. The values of HSE06+rVV10, rev-vdW-DF2, RPBE are single points at those structures, and not their own minima or saddles. HSE06's rVV10 has our DFT code's own fitted damping. RPBE has no dispersion. The periodic cell is neutral, with one guest, and the sheet free-standing, with no substrate, metal film or field. Energies are static, with no zero-point or thermal terms, and with collinear spin and no spin–orbit coupling.", "search": "The learned potential PET-MAD-S 1.6 proposed the structures: it dropped the atom on up to ten spots of each face (or of one, where they're alike) and put it at 16 random places in the sheet, all within 3.5 Å of the defect's middle. The minima and tops given here were then relaxed in r²SCAN+rVV10, with every atom free and the cell fixed, the tops by a climbing elastic band. The atom was also dropped into the widest channel in r²SCAN+rVV10 itself. The path is the lowest over all those hops, which may be joined through copies by symmetry. Hops that looked far lower than the highest weren't climbed. No path was tried on which the atom stays behind in place of one of the sheet's, so a lower route may exist.", "lab_check": "The barriers are unchecked, as we found no measured one for a metal's passage through a known opening. Against related measurements, mostly on supported sheets or bulk crystals, r²SCAN+rVV10 missed two of our marks. Taking a top under the free atom's energy plus 0.3 eV as passable, it gave 4 of 5 reported outcomes (3 of them inferred with DFT's help), but not the only one that was blocked, Au at bilayer silica. For K on graphene it gave a binding 46% (0.46 eV) stronger, and a height just over 7% lower, than those on graphite, against marks of 25% and 7%. It met our marks on 6 bond lengths in graphene's holes (1.2% off on average; 4 are EXAFS fits of N-doped carbon powders) and on adatoms' sites and magnetism (5 of 6 right, but not Co's site).", "known_errors": "The search can miss a lower path or minimum. A second one, with other random starts and twice the effort, moved 5 of 58 random cases' barriers by over 0.1 eV: one down by 0.4 eV (53%), and four up by 8 to 14%. Another learned potential led DFT to a barrier over 0.1 eV lower in 2 of 27 (by 4 to 5%), and to such a deeper minimum in 1 of 28 (by 7% of its binding). Cells about twice as large moved 10 barriers by 0.05 eV on average (1.5% of their mean, but 45% of the smallest), and their binding energies by up to 7%, though the cases that depend most on the k-mesh weren't among them. In 4 cases VASP, on the same structures, differed by up to 0.02 eV in the barrier (at most 8%) and up to 0.13 eV in the binding energy (29% of that one).", "definitions": "A minimum counts if the guest has pulled none of the sheet's atoms from its place and lies within 4.3 Å of the defect's axis, or else only where no other was found. A landing is the lowest such one that an atom dropped from that side relaxed into, which can lie within the sheet, or at which the proposed paths stopped at over 0.5 Å from the middle on that side, if the way from there has the same top. A barrier is the path's top over that landing, so it leaves out the energy to get away again afterwards. The binding energy is the free atom's and the empty sheet's, less that of the deepest minimum that counts, which needn't lie on the path. A height is over the sheet's middle plane, as that lies about the atom. The solid metal is fcc Pt.", "empty_sheet": {"cell": "B33N33", "unstrained_lattice_constant_A": 2.499, "faces_are_alike": true, "widest_straight_channel_radius_to_the_nuclei_A": 2.84, "buckling_A": 0.01, "cell_moment_muB": {"r²SCAN+rVV10": 0.0, "HSE06+rVV10": 0.0, "rev-vdW-DF2": 0.0, "RPBE": 0.0}, "highest_filled_and_lowest_empty_level_from_the_upper_vacuum_eV": {"r²SCAN+rVV10": [-5.41, -2.42], "HSE06+rVV10": [-6.14, -2.23]}, "about": "This is the lowest form that was found from starts near the plain cut. One whose atoms have hopped to other sites could be lower.", "largest_move_as_the_opening_relaxed_A": 0.33}, "free_atom_moment_muB": {"r²SCAN+rVV10": 2.0, "HSE06+rVV10": 2.0, "rev-vdW-DF2": 2.0, "RPBE": 2.0}, "outcome": "From above the atom relaxes as far as it does from below, so no barrier was found on the way in. What holds it back is the depth of its minimum. In r²SCAN+rVV10 the opening holds the atom 5.6 eV more tightly than the perfect sheet does, so getting away costs more than passing.", "energies": {"barrier_from_above_eV": {"r²SCAN+rVV10": 0.0}, "binding_energy_eV": {"r²SCAN+rVV10": 7.27, "HSE06+rVV10": 6.95, "rev-vdW-DF2": 7.28, "RPBE": 6.52}, "deepest_minimum_over_the_solid_metal_eV": {"r²SCAN+rVV10": -1.16}, "deepest_minimum_over_an_adatom_on_the_perfect_sheet_eV": {"r²SCAN+rVV10": -5.56, "HSE06+rVV10": -5.4, "rev-vdW-DF2": -5.49, "RPBE": -5.49}}, "agreement": {"binding_energy": "The 4 functionals span 0.76 eV (10% of r²SCAN+rVV10's value), and agree on the sign."}, "landing_from_above": {"height_A": -0.01, "nearest_neighbours_A": {"B": [1.93]}, "guest_hirshfeld_moment_muB": 0.0, "guest_bader_charge_e": -0.21, "largest_move_of_a_sheet_atom_A": 0.26, "cell_moment_muB": {"r²SCAN+rVV10": 0.0, "HSE06+rVV10": 0.0, "rev-vdW-DF2": 0.0, "RPBE": 0.0}, "highest_filled_and_lowest_empty_level_from_the_upper_vacuum_eV": {"r²SCAN+rVV10": [-5.09, -2.97], "HSE06+rVV10": [-5.81, -2.78]}}, "structures": {"about": "Cartesian positions in Å, from r²SCAN+rVV10, of the guest and of 24 of the sheet's atoms about its way.", "cell": [[14.996, 0.0, 0.0], [-7.498, 12.987, 0.0], [0.0, 0.0, 14.0]], "empty": ["B -1.15 3.59 0.00", "N 0.00 2.84 0.00", "N -1.25 5.06 0.00", "B 2.54 -2.80 0.00", "N 2.46 -1.42 0.00", "B 2.79 1.61 0.00", "N 3.77 0.70 0.00", "B 1.15 3.59 0.00", "N 2.49 2.91 0.01", "N 1.25 5.06 0.00", "B 3.69 -0.80 0.00", "N -3.76 -3.61 0.00", "N -5.00 -1.45 0.00", "B -5.03 1.44 0.00", "N -3.77 0.70 0.00", "B -2.54 -2.80 0.00", "N -1.28 -3.61 0.00", "B -3.69 -0.80 0.00", "N -2.46 -1.42 0.00", "B -2.79 1.61 0.00", "B -3.77 3.64 -0.01", "N -2.49 2.91 -0.01", "B 0.00 -3.22 0.00", "N 1.28 -3.61 0.00"], "landing_from_above": ["Pt -0.89 0.52 -0.01", "B -1.26 3.55 -0.01", "N -0.08 2.73 -0.01", "N -1.26 5.02 -0.01", "B 2.55 -2.80 0.02", "N 2.46 -1.42 0.01", "B 2.79 1.57 -0.01", "N 3.78 0.68 0.00", "B 1.11 3.51 -0.02", "N 2.45 2.87 -0.02", "N 1.22 4.99 -0.02", "B 3.71 -0.81 0.01", "N -3.71 -3.55 -0.01", "N -4.97 -1.42 0.00", "B -5.03 1.46 0.01", "N -3.79 0.76 0.00", "B -2.48 -2.71 -0.01", "N -1.26 -3.56 0.00", "B -3.70 -0.68 0.00", "N -2.40 -1.29 -0.01", "B -2.56 1.48 0.00", "B -3.78 3.62 0.01", "N -2.55 2.91 0.00", "B 0.03 -3.20 0.01", "N 1.30 -3.61 0.02"]}, "run_times": ["relaxation with r²SCAN+rVV10 in our DFT code (2 atoms): 4 s on 8 vCPUs (AMD EPYC).", "starting structures, relaxed by the learned potential PET-MAD-S 1.6 (66 atoms): 75 s on 4 vCPUs (AMD EPYC).", "r²SCAN+rVV10 relaxations in our DFT code, with searches for lower electronic states, 22 runs (66 to 67 atoms): 25 to 252 s each on 16 vCPUs (AMD EPYC, Intel Xeon).", "a search for resting places and paths, by the learned potential PET-MAD-S 1.6 (67 atoms): 91 s on 8 vCPUs (Intel Xeon).", "single points in our DFT code, with searches for lower electronic states, by r²SCAN+rVV10, rev-vdW-DF2, RPBE, 3 runs (1 to 67 atoms): 74 to 229 s each on 16 vCPUs (AMD EPYC).", "HSE06+rVV10 single point in our DFT code, started from r²SCAN+rVV10's, with searches for lower electronic states, 3 runs (1 to 67 atoms): 17 to 45 s each on one H200.", "r²SCAN+rVV10 relaxation of the solid metal in our DFT code (1 atoms): 10 s on 8 vCPUs (AMD EPYC)."]}